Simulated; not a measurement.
{"fragment": "CH3O", "formula": "CH3O", "covered_by": "CO*, 10 in the cell, or 9.9 a nm²", "face": "Rh(111)", "about": "Part of a network of reactions for the thermal atomic layer deposition of Rh on itself. The slab was cut from the crystal at rev-vdW-DF2's lattice (a = 3.811 Å), and is 6.6 Å thick, with its lowest 50% of atoms held. In rev-vdW-DF2's tests of this slab with Cl, CO and an adatom, a finer k-mesh than the energies' moved an energy of adsorption by up to 0.01 eV (0.6%), a wider cell (where the site was the same) by 0.04 eV (2.1%), and more held layers by 0.06 eV (3.0%), where the percentages are of those energies' mean size. The clean slab has no moment in rev-vdW-DF2, but r²SCAN+rVV10 has a magnetic state that is 3 meV an atom lower, which isn't used.", "method": "Plane-wave PAW DFT in our DFT code. rev-vdW-DF2 made the structures and vibrations, from starts that learned potentials proposed, and r²SCAN+rVV10, optB88-vdW and RPBE are single points on those structures. optB88-vdW is close kin to rev-vdW-DF2, so their agreement shows little. RPBE has no dispersion, so it binds large fragments too weakly, to the slab and to each other. A star marks what is adsorbed. Energies are electronic, with no zero-point energy unless they say so. PET-MAD ran with D3 dispersion. The slab is Rh64, with its lowest 32 atoms held, in a cell of 1.01 nm² by 22.5 Å, with a dipole correction. Its k-mesh is 2×2 shifted for structures and 3×3 shifted for energies, which are extrapolated from a Gaussian smearing of 0.2 eV. Each energy had a search for lower electronic states. rev-vdW-DF2's also tested for a magnet, and the other methods have spin only where it found one. In a bond or a structure the slab's atoms are marked (s) and the layer's (l), and z is from the slab's highest atom under the layer alone. Atoms count as bonded within 1.22 times the sum of their covalent radii plus 0.1 Å, and hollows of different stacking aren't told apart. Wavenumbers are with the slab held still, so by the reduced mass the stretch of a bond to one of its atoms is too low, by up to about half where that atom is much the lighter. The layer is held still too, so the stretch of a heavy atom's bond to one of its light atoms can be several times too low. The layer's copies are spectators, and whatever the equation names is added to them. Every structure has that same count, which stay whole on the slab but are arranged anew, and its energy is taken against the layer alone, as its own search arranged it, which needn't be the lowest way. What is added can squeeze the spectators into the rest of a small cell, which can cost more than on a wide face at this coverage. Only a metal atom that is added, bare or in a complex, may bond to spectators, and not if one of its ligands is their like. Any other bond to one counts as another species, and so as another step. Whether such a layer would form, or last at a process's temperature, isn't tested here.", "the_layer_alone_in_rev-vdW-DF2": {"copies_by_their_bonds": {"C to 3 Rh": 6, "C to 2 Rh": 2, "C to 1 Rh": 2}}, "known_errors": ["Against 9 binding energies of H, O and small molecules on Ru, Rh and Ir, derived from measurements, the mean absolute error was 0.33 eV (29% of the mean size) in rev-vdW-DF2, 0.49 (43%) in r²SCAN+rVV10, 0.33 (29%) in optB88-vdW and 0.29 (25%) in RPBE. In rev-vdW-DF2, all of them were too strong. RPBE's error is mostly that of NH₃ and two alkanes, which it binds too weakly or not at all. In rev-vdW-DF2, 7 differences between them of over 0.2 eV (0.61 on average) were 25% off, and 100% had the right sign. So rev-vdW-DF2 missed our pass mark (0.2 eV and 25%, with differences under 50% off and 85% right in sign). Trends between faces are barely tested. No measured case had a halogen, a precursor or a large ligand, or was on Mo or a compound.", "That check is of clean faces. Among spectators only two values were checked, water's binding among O on Ru and CO's barrier to burning among O on Rh (with 0.44 of a layer, against the measured 0.5), and the mean absolute error was 0.18 eV (20% of the mean size) in rev-vdW-DF2, 0.33 (37%) in r²SCAN+rVV10, 0.18 (21%) in optB88-vdW and 0.27 (30%) in RPBE. These are too few for a pass.", "A lower arrangement may exist. A fragment that is no step's reactant has seldom had such a start.", "Of 161 random states and tops on covered faces, a search twice as long from another seed found one lower by over 0.1 eV for 29 (18%), by 1.12 eV at most, and only a higher one for 25. It found one for 1 of the 2 that had none.", "In 14 random cases with no spin in the narrower cells, VASP's r²SCAN+rVV10 gave the saddles' heights over their two ends within 0.008 eV of this program's on average (1.0% of their mean size), and 0.04 eV at worst."], "search": "The learned potential PET-MAD relaxed 72 starts, and then 32 changes to the lowest. Some were set aside, as it broke up (3 starts); it bonded to a spectator (3 starts). Another learned potential relaxed the lowest again. DFT relaxed 5 of the proposed structures.", "reaction": "CH4(g) + H2O(g) → CH3O* + 1.5 H2(g)", "its_energy_eV": {"covered": {"rev-vdW-DF2": 1.2, "r²SCAN+rVV10": 1.06, "optB88-vdW": 1.07, "RPBE": 2.49, "range": "1.43 eV, 98% of their mean size (0.14 eV without RPBE)", "signs": "agree"}, "clean": {"rev-vdW-DF2": 0.84, "r²SCAN+rVV10": 0.79, "optB88-vdW": 0.76, "RPBE": 1.68}}, "rise_from_the_clean_face_eV": {"rev-vdW-DF2": 0.36, "r²SCAN+rVV10": 0.27, "optB88-vdW": 0.31, "RPBE": 0.81, "range": "0.54 eV, 123% of their mean size (0.09 eV without RPBE)", "signs": "agree"}, "in_rev-vdW-DF2": {"bonded": "O to 3 Rh", "bonded_on_the_clean_face": "O to 3 Rh", "bonds_to_the_slab_Å": {"O5–Rh(s)": [2.11, 2.13, 2.19]}, "own_bonds_Å": {"C1–H2": 1.09, "C1–H3": 1.09, "C1–H4": 1.1, "C1–O5": 1.44}, "bader_charge_e": -0.3, "bader_charges_e": {"C1": 0.43, "H2": 0.07, "H3": 0.07, "H4": 0.06, "O5": -0.94}, "work_function_eV": {"the_layer_alone": 7.07, "with_it": 6.54}, "wavenumbers_cm-1": "133 148 224 285 342 360 922 1110 1116 1407 1409 1418 2969 3058 3084", "to_the_nearest_spectators_Å": ["H2–O(l) 2.35", "H3–O(l) 2.38", "C1–O(l) 2.98"], "structure_Å": "C1 0.00 0.00 2.77; H2 0.89 -0.47 3.20; H3 -0.91 -0.46 3.18; H4 0.01 1.08 2.99; O5 0.01 -0.18 1.34; Rh(s) 0.02 -1.82 -0.11; Rh(s) -1.33 0.55 -0.11; Rh(s) 1.37 0.56 -0.12; O(l) 2.76 -1.88 2.90; O(l) -2.77 -1.91 2.89; O(l) -2.66 1.31 2.49"}, "run_times": ["a search for a fragment's layers with the learned potential PET-MAD (104 atoms): 1,546 s on 16 vCPUs (AMD EPYC).", "anneals by molecular dynamics, and relaxations with a learned potential, and not DFT (84 atoms): 80 s on one shared H100.", "relaxations with a learned potential, and not DFT, 2 runs (84 to 89 atoms): 2 s each on one shared H100.", "rev-vdW-DF2 relaxation of a slab in our DFT code, 9 runs (84 to 89 atoms): 51 to 309 s each on 16 vCPUs (AMD EPYC, Intel Xeon).", "rev-vdW-DF2 single point on a slab in our DFT code, with a search for lower electronic states, 4 runs (84 to 89 atoms): 41 to 553 s each on 16 vCPUs (AMD EPYC, Intel Xeon).", "a search for a fragment's poses with the learned potential PET-MAD (69 atoms): 113 s on 16 vCPUs (AMD EPYC).", "a search for a fragment's poses among spectators with the learned potential PET-MAD (89 atoms): 397 s on 16 vCPUs (AMD EPYC).", "r²SCAN+rVV10 single point on a slab in our DFT code, with a search for lower electronic states, 2 runs (84 to 89 atoms): 127 to 160 s each on 16 vCPUs (AMD EPYC).", "optB88-vdW single point on a slab in our DFT code, with a search for lower electronic states, 2 runs (84 to 89 atoms): 64 to 126 s each on 16 vCPUs (AMD EPYC, Intel Xeon).", "RPBE single point on a slab in our DFT code, with a search for lower electronic states, 2 runs (84 to 89 atoms): 76 s each on 16 vCPUs (AMD EPYC, Intel Xeon).", "rev-vdW-DF2 force constants of an adsorbate by finite differences in our DFT code (89 atoms): 583 s on 16 vCPUs (AMD EPYC)."]}